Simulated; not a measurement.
{"formula": "HoOCl", "space_group": "P4/nmm", "property": "Seebeck coefficient against doping and temperature", "of": {"carriers": "electrons"}, "method": {"name": "Boltzmann equation at a constant relaxation time, on r²SCAN's bands with spin–orbit coupling", "program": "VASP 6.6.1 and BoltzTraP2 26.3.1", "known_error": "In our only tests with gaps over 1 eV in r²SCAN, on three oxides and TiCoSb, whose gaps reach 2.2 eV, it fell short of all 14 measured coefficients, typically by a third."}, "notes": ["The bands are VASP's, with its own PAW files, since our DFT code can't give spin–orbit coupling with the PAW files that we made to hold 4f in the core. So their gap without the coupling can differ from the ground state's.", "BoltzTraP2 interpolated the bands from 152 k-points that symmetry leaves distinct, and misses further points near the edges by about 1 meV.", "Each mass is that of one parabolic band with as many electrons and the same conductivity or Seebeck coefficient.", "The values without an axis are for grains of all orientations side by side.", "While one sign of carrier conducts, the coefficient depends on how the relaxation time changes with energy, and not on its length. The second set of values has scattering in proportion to the density of states, which in doped crystals missed measurements by more, nearly always falling short, and sometimes had the wrong sign.", "Doping only moves the Fermi level in the static crystal's bands, which is crude at 10²¹ per cm³. Phonon drag and polarons are left out, and whether the crystal can be so doped or so heated isn't calculated.", "The remaining notes are on the crystal's structure and ground state.", "A real form can lie above another if it is made at high pressure or temperature. DFT can also misrank two forms, as r²SCAN puts rutile above anatase, and hcp Co above bcc.", "Ho is calculated as trivalent, with its 4f electrons held in the core, so their moment and levels are left out. Its PAW file is pslibrary's, regenerated with an added f projector that was set by agreement with VASP.", "The gap in r²SCAN is usually too narrow, but the 4f levels that are left out, above all Pr's and Tb's, can really lie inside a wide gap, and make the real one narrower still."], "structure": {"origin_choice": 2, "cell": {"a": 3.851, "c": 6.69}, "sites": [["Ho", "2c", 0.25, 0.25, 0.1661], ["O", "2a", 0.75, 0.25, 0], ["Cl", "2c", 0.25, 0.25, 0.6309]], "relaxed_in": "r²SCAN", "starting_structure": "a measured one from the Crystallography Open Database"}, "values": {"net_doping_per_cm3": [1e+18, 1e+19, 1e+20, 1e+21], "seebeck_coefficient_microvolt_per_K": {"300 K": [-515, -318, -139, -61], "600 K": [-617, -420, -233, -124], "900 K": [-709, -512, -321, -177]}, "seebeck_coefficient_with_scattering_by_density_of_states_microvolt_per_K": {"300 K": [-466, -272, -103, 29], "600 K": [-553, -356, -167, -6], "900 K": [-611, -413, -219, -47]}, "seebeck_coefficient_by_axis_microvolt_per_K": {"a": {"300 K": [-513, -317, -136, -64], "600 K": [-615, -418, -230, -127], "900 K": [-708, -511, -321, -179]}, "c": {"300 K": [-517, -321, -142, -58], "600 K": [-622, -424, -236, -119], "900 K": [-710, -513, -322, -174]}}, "conductivity_over_relaxation_time_1e18_per_ohm_m_s": {"300 K": [0.038, 0.38, 3.8, 34], "600 K": [0.037, 0.37, 3.6, 31], "900 K": [0.032, 0.32, 3.1, 26]}, "conductivity_over_relaxation_time_by_axis_1e18_per_ohm_m_s": {"a": {"300 K": [0.035, 0.35, 3.5, 30], "600 K": [0.034, 0.34, 3.3, 27], "900 K": [0.029, 0.29, 2.8, 24]}, "c": {"300 K": [0.043, 0.43, 4.4, 43], "600 K": [0.043, 0.43, 4.3, 37], "900 K": [0.037, 0.37, 3.7, 31]}}, "fermi_level_above_the_conduction_band_bottom_eV": {"300 K": [-0.09, -0.03, 0.06, 0.27], "600 K": [-0.23, -0.11, 0.02, 0.23], "900 K": [-0.42, -0.24, -0.05, 0.17]}, "conductivity_mass_in_electron_masses": {"300 K": [0.74, 0.74, 0.74, 0.82], "600 K": [0.77, 0.77, 0.78, 0.92], "900 K": [0.89, 0.89, 0.91, 1.1]}, "seebeck_mass_in_electron_masses": {"300 K": [1.2, 1.2, 1.2, 2.1], "600 K": [1.3, 1.3, 1.4, 2.3], "900 K": [1.8, 1.8, 1.9, 2.6]}, "highest_power_factor_over_relaxation_time_1e10_W_per_m_K2_s": {"300 K": 13, "600 K": 47, "900 K": 82}, "doping_at_that_power_factor_per_cm3": {"300 K": 1e+21, "600 K": 1e+21, "900 K": 1e+21}, "seebeck_coefficient_at_that_power_factor_microvolt_per_K": {"300 K": -61, "600 K": -124, "900 K": -177}, "with_a_coefficient_of_at_least_100_microvolt_per_K": {"highest_power_factor_over_relaxation_time_1e10_W_per_m_K2_s": {"300 K": 7.3}, "doping_at_that_power_factor_per_cm3": {"300 K": 1e+20}, "seebeck_coefficient_at_that_power_factor_microvolt_per_K": {"300 K": -129}}, "gap_of_these_bands_eV": 5.68}, "ground_state": {"method": "r²SCAN", "program": "our DFT code", "energy_above_hull_meV_per_atom": 24, "magnetic_order_without_4f_moments": "none"}, "notes_on_the_results": {"notes": ["The bands have a gap of 5.68 eV, against a gap of 5.75 eV without spin–orbit coupling. The 4f electrons of Ho are held in the core. That leaves out their moments, which would scatter the carriers, and their levels, which may lie in the gap and trap them.", "Within 0.3 eV of their bottom, the conduction bands have minima at Γ (one valley, shared by 2 bands) and at a point near k = (0.34, 0.34, 0) (4 valleys, 0.28 eV higher). Here k is in the reciprocal axes of the conventional cell. Valleys with a barrier of under 15 meV between them count as one.", "The highest power factor is sought among the dopings of 10¹⁷ to 10²¹ per cm³ that give the coefficient the carriers' own sign, and leave the Fermi level within 0.5 eV of the gap. At 300, 600 and 900 K it is still rising at one of those limits. At 300 K its coefficient is under 100 μV/K in size, so the carriers' own conduction of heat would leave a poor thermoelectric.", "The remaining notes are on the crystal's structure and ground state.", "The crystal lies 24 meV per atom above another structure of this formula, one built by analogy with a form of DyOCl, in space group R-3m."]}, "run_times": {"this_property": ["VASP, r²SCAN single point, 2 runs (6 atoms): 21 s (75 k-points, light settings) and 49 s (192 k-points) on 4 vCPUs (AMD EPYC).", "VASP, r²SCAN single point with band energies (6 atoms, 100 k-points, bands at 81 k-points): 94 s on 4 vCPUs (AMD EPYC).", "VASP, r²SCAN+SOC single point with band energies, 3 runs (6 atoms, 100 k-points): from 5.2 min (bands at 25 k-points) to 18 min (bands at 105 k-points) on 4 vCPUs (AMD EPYC), summing to 31 min.", "BoltzTraP2, band interpolation and Boltzmann transport (6 atoms, 9 bands, 152 irreducible k-points): 6 s on 4 vCPUs (Intel Xeon).", "BoltzTraP2, band interpolation and search for valleys (6 atoms, 9 bands, 152 irreducible k-points): 3 s on 4 vCPUs (Intel Xeon).", "Together these used 2.3 vCPU-hours."]}}